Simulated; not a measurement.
{"formula": "LiZn(CO3)(OH)", "space_group": "Pmn2_1", "property": "point defect", "of": {"defect": "interstitial O"}, "method": {"name": "HSE06 supercell at one k-point, with the atoms held where r²SCAN left them after a search in PBEsol, and corrected for its size", "program": "VASP 6.6.1, with our DFT code for the band gap and the permittivities, and pydefect 0.10.1 for the correction"}, "notes": ["Charges from +2 to −2 were calculated, in a supercell of 96 atoms whose images lie 10.6 Å apart. There, at one mean-value k-point, away from Γ, VASP relaxed 16 defect structures with PBEsol, and then, with r²SCAN, the best at each charge that the defect held. A relaxation stops, often at its first step in the second functional, once it is predicted to gain under 4 meV more in the first or 8 meV in the second, and that gain is counted. One that runs out of steps may have up to 50 meV left. The size correction (after Kumagai and Oba) uses a static permittivity of 4.6 to 7.7 by axis.", "Only its likeliest places were calculated, so a lower one may have been missed.", "The remaining notes are on the crystal's structure and ground state.", "The gap in r²SCAN is typically 20 to 30% too narrow, by our tests."], "caution": "Some of these results are doubtful; see the notes after them.", "values": {"stable_charges": null, "transition_levels": null}, "structure": {"cell": {"a": 3.305, "b": 5.292, "c": 9.531}, "sites": [["Li", "2a", 0, 0.1668, 0], ["Zn", "2a", 0, 0.4295, 0.338], ["H", "2a", 0, 0.6283, 0.029], ["C", "2a", 0, 0.9413, 0.2715], ["O", "2a", 0, 0.1485, 0.1996], ["O", "2a", 0, 0.5258, 0.9436], ["O", "2a", 0, 0.728, 0.2079], ["O", "2a", 0, 0.9549, 0.4061]], "relaxed_in": "r²SCAN", "starting_structure": "a calculated one from the Open Quantum Materials Database"}, "ground_state": {"method": "r²SCAN", "program": "our DFT code", "energy_above_hull_meV_per_atom": 0, "magnetic_order": "none"}, "notes_on_the_results": {"notes": ["VASP then ran HSE06 on five of the defect's structures and on the perfect cell, with the atoms held. Those are the states that were stable in r²SCAN or might become so, and the hybrid hasn't tested any other charge. The valence-band top is the perfect cell's highest level, moved by r²SCAN's step from its k-point to the true top, and the gap of 5.9 eV is HSE06's by our DFT code.", "Its levels in HSE06 aren't settled, since not every run finished soundly.", "Counting from the valence-band top, the study from r²SCAN's energies, in the same gap, has (+1/0) at 1.24 eV; (0/−1) at 2.72 eV; (−1/−2) at 3.25 eV.", "These further numbers aren't settled. By HSE06's own states, at +1, 0, −1 and −2, (+1/0) lies 1.24 eV above the valence-band top, (0/−1) lies 2.96 eV above the valence-band top and (−1/−2) lies 2.56 eV below the conduction-band bottom."], "on_the_method": {"known_error": "This sort of defect wasn't checked systematically, but donors' levels deeper than 0.1 eV were 0.3 eV from measured ones on average, and anion vacancies' 0.5 eV."}}, "run_times": {"this_property": ["Our DFT code, r²SCAN single point (16 atoms, 60 k-points): 9 s on 4 vCPUs (Intel Xeon).", "Our DFT code, HSE06 single point with band energies (16 atoms, 30 k-points, bands at 3 k-points): 36 s on 16 vCPUs (AMD EPYC).", "Our DFT code, r²SCAN single point with band energies (16 atoms, 150 k-points, bands at 4 k-points): 14 s on 4 vCPUs (Intel Xeon).", "Our DFT code, r²SCAN DFPT Γ-point phonons, permittivity and Born charges with their ground state (16 atoms, 60 k-points, further k-points of its own for the field's response): 35 s on 16 vCPUs (AMD EPYC).", "pydefect, finite-size charge corrections, 19 runs: 2 to 4 s each on 4 vCPUs, summing to 53 s.", "Its runs, timed or not, include those on the perfect crystal, and the semilocal search for the defect's structures."]}}